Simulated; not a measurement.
{"formula": "Ba2EuCl7", "space_group": "P2_1/c", "property": "Mössbauer parameters", "of": {"nucleus": "151Eu"}, "method": {"name": "r²SCAN+rVV10", "program": "dft", "known_error": "In our tests its isomer shifts missed 26 measured ones by 1.3 mm/s on average, of a range of 14."}, "notes": ["The parameters are for atoms at rest. Velocities are for the γ ray of 21.54 keV. The coupling is eQVzz, for the ground level's tabulated quadrupole moment Q of +903 mb (Stone, IAEA, INDC(NDS)-0833, 2021).", "The isomer shift is against EuF₃, from the density at the nucleus by a straight line that is fitted to the measured shifts of 26 sites. It spreads the shifts of Eu(II) about half as widely again as they are measured. For Eu(III) it has held only in oxides and a fluoride. Beside Cl and Br, r²SCAN left that ion partly divalent, and its shift 4 mm/s too low. We haven't compared this nucleus's calculated couplings with measured ones.", "Spin–orbit coupling is left out, which can move the gradients at and beside Eu. In our tests it moved some heavy elements' by next to nothing, and Bi's in Bi₂Se₃ by over half.", "The gradients are those of the magnetic state, whose order, uneven filling of the orbitals or slight distortion can give a site a gradient or an asymmetry that the structure's symmetry forbids.", "The remaining notes are on the crystal's structure and ground state.", "r²SCAN puts Eu's filled 4f levels too high, which narrows the gap of a compound of divalent Eu or closes it, and its volume can be 5% too small. It also binds trivalent Eu too weakly, by about 0.6 eV for each Eu atom beyond its usual error, in our test against measurement.", "Beside the open 4f shell of trivalent Ce, Eu or Yb, the gap in r²SCAN+rVV10 usually opens at the 4f levels, and was 4 to 8 times too narrow in our tests on five oxides.", "r²SCAN+rVV10 can choose the wrong magnetic order, or give one to a crystal that really has none."], "caution": "The crystal's structure or ground state is in some doubt; see the notes after the results.", "values": {"sites": {"Eu": {"isomer_shift_mm_per_s": -0.6, "quadrupole_coupling_mm_per_s": null}}}, "structure": {"cell": {"a": 6.76, "b": 15.627, "c": 10.562, "beta": 90.84}, "sites": [["Ba", "4e", 0.2344, 0.062, 0.3254], ["Ba", "4e", 0.2332, 0.7217, 0.4483], ["Eu", "4e", 0.2881, 0.1251, 0.7859], ["Cl", "4e", 0.0102, 0.2419, 0.3059], ["Cl", "4e", 0.0106, 0.1036, 0.584], ["Cl", "4e", 0.2094, 0.5455, 0.2861], ["Cl", "4e", 0.2179, 0.1435, 0.0387], ["Cl", "4e", 0.3473, 0.57, 0.6215], ["Cl", "4e", 0.4936, 0.604, 0.9312], ["Cl", "4e", 0.4942, 0.7265, 0.2025]], "relaxed_in": "r²SCAN+rVV10", "starting_structure": "a measured one from the Crystallography Open Database"}, "ground_state": {"method": "r²SCAN+rVV10", "program": "dft", "energy_above_hull_meV_per_atom": 21, "magnetic_order": "ferromagnetic", "kind_of_order_is_decided_in_this_method": false}, "notes_on_the_results": {"notes": ["At Eu the calculation gives a quadrupole coupling eQVzz of ±7.60 mm/s, from Vzz = ±6.05 and η = 0.99, with Vzz in 10²¹ V/m².", "No quadrupole coupling is given as a value, since the f shell isn't half full, and this calculation can't be relied on for which of its orbitals are filled.", "No hyperfine field is given, since in our tests at Eu and Gd its contact part was 3 to 8 times the whole measured field.", "The remaining notes are on the crystal's structure and ground state.", "Learned potentials relaxed some other structures of this formula and put them higher, and DFT didn't calculate them, so one may still be lower.", "Its Eu has a moment of about 6 μB, which marks it as trivalent, or nearly so. The real trivalent ion has no moment in its ground state, since its orbital moment, which is left out here, cancels its spin. r²SCAN+rVV10 also puts its one empty majority-spin 4f level at or just above the Fermi level, which closes any real gap or makes it far too narrow.", "The magnetic order is undecided, since the lowest states are too close to rank with confidence.", "The gap depends on the order: in r²SCAN+rVV10 and on the same k-points, another state, with opposed spins and no net moment, has a gap that is 0.07 eV wider."]}, "run_times": {"this_property": ["r²SCAN+rVV10 single point with electric field gradients (40 atoms, 48 k-points, spin-polarised): 7.4 min on 16 vCPUs (AMD EPYC)."]}}